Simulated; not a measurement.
{"formula": "OsGa3", "space_group": "P4_2/mnm", "property": "doping limits", "method": {"name": "r²SCAN supercells of the charged native defects, at one k-point, corrected for their size, and set against HSE06's band edges", "program": "VASP 6.6.1, with our DFT code for the band edges and the permittivity, and pydefect 0.10.1 for the correction", "known_error": "Where two crystals' limits differed by 0.75 eV or more, the one with the lower value had reached the higher measured carrier density in 26 of 26 p-type pairs, mostly against three oxides, and 36 of 47 n-type ones, and in wide gaps the limits can be too hopeful by 0.7 eV or more."}, "notes": ["The limits are from vacancies of Os and Ga; interstitial Os and Ga; the antisites Os on Ga and Ga on Os. Net charges are in brackets, with any spin. The elements' usual charges are no guide here, so each is taken with its electrons paired at growing charges of both signs, up to one that is too great for it, and beyond 4 only as far as its ions' full charges lead. Unpaired electrons are tried where one of those states has a level for them. A listed state needn't be the defect's stable one anywhere in the gap, and at a high charge may include carriers that the host traps beside it. A defect that rebuilds its bonds in a way that wasn't calculated may cost less, which would make a limit too hopeful. The supercell has 64 atoms, and its images lie 11.4 Å apart. There, at one mean-value k-point, away from Γ, VASP relaxed 84 defect structures with PBEsol, and then, with r²SCAN, each defect's best at each charge that it held. A relaxation stops, often at its first step in the second functional, once it is predicted to gain under 4 meV more in the first or 8 meV in the second, and that gain is counted. One that runs out of steps may have up to 50 meV left. The size correction (after Kumagai and Oba) uses a static permittivity of 27 to 31 by axis.", "A limit is the Fermi level at which the first of these native defects costs nothing, and says nothing of whether a dopant dissolves or is shallow.", "The remaining notes are on the crystal's structure and ground state.", "In an intermetallic compound, boride, carbide or silicide of a transition metal, the gap in r²SCAN can be too wide as well as too narrow."], "values": {"host_band_gap_eV": 1.15, "p_type_limit_above_valence_band_eV": -0.5, "n_type_limit_below_conduction_band_eV": -0.53, "growth_for_these_limits": "the best for each doping"}, "structure": {"cell": {"a": 6.483, "c": 6.788}, "sites": [["Os", "4f", 0.161, 0.161, 0], ["Ga", "4c", 0, 0.5, 0], ["Ga", "8j", 0.3456, 0.3456, 0.266]], "relaxed_in": "r²SCAN", "starting_structure": "a calculated one from the Materials Project"}, "ground_state": {"method": "r²SCAN", "program": "our DFT code", "energy_above_hull_meV_per_atom": 0, "magnetic_order": "none"}, "notes_on_the_results": {"notes": ["Aligned by the mean electrostatic potential, HSE06's valence-band top lies 0.15 eV below r²SCAN's, and its conduction-band bottom 0.10 eV above r²SCAN's, whose gap is 0.89 eV with the supercell's settings. These values leave out spin–orbit coupling, which hardly changes the ground state's gap. The chemical potentials are bounded by the crystal's competing phases, calculated in our DFT code with r²SCAN at 0 K. Any lower form of its own formula is ignored.", "p-type limit: −0.50 eV, counted from the valence-band top into the gap, and so inside the band. Only with the Fermi level there would interstitial Ga (3+) cost nothing. This is in the growth that favours p-type doping most, with chemical potentials, counted from the elements at 0 K, of 0.00 eV for Os and −0.39 eV for Ga, in equilibrium with elemental Os.", "In that growth, with the Fermi level at the valence-band top, the formation energies, in the order in which the donors would pin it, are 1.50 eV for interstitial Ga (3+), 1.07 eV for interstitial Os (2+), 1.31 eV for interstitial Ga (2+, spin 1/2), 3.11 eV for Ga on Os (4+, spin 1/2), 2.71 eV for Ga on Os (3+), 2.91 eV for the Ga vacancy (3+), 3.29 eV for Os on Ga (3+), 1.33 eV for interstitial Ga (+), 2.78 eV for the Ga vacancy (2+, spin 1/2), 3.00 eV for Ga on Os (2+, spin 1/2), 3.07 eV for the Os vacancy (2+), 3.14 eV for Os on Ga (2+, spin 1/2), 1.63 eV for interstitial Os (+, spin 1/2), 2.52 eV for the Ga vacancy (+), 2.79 eV for Os on Ga (+, spin 1), 3.21 eV for the Os vacancy (+, spin 1/2) and 3.26 eV for Ga on Os (+). Where a defect costs more at a greater charge, by these energies it never takes that charge with the Fermi level in the gap. Interstitial Ga (3+) has 8 Ga at 2.71 to 2.84 Å and 2 Os at 3.14 to 3.27 Å.", "n-type limit: −0.53 eV, counted from the conduction-band bottom into the gap, and so inside the band. Only with the Fermi level there would the Os vacancy (4−) and the Ga vacancy (3−) cost nothing. This is in the growth that favours n-type doping most, with chemical potentials, counted from the elements at 0 K, of −1.17 eV for Os and 0.00 eV for Ga.", "In that growth, with the Fermi level at the conduction-band bottom, the formation energies, in the order in which the acceptors would pin it, are 2.14 eV for the Os vacancy (4−), 1.60 eV for the Ga vacancy (3−), 1.63 eV for the Os vacancy (3−, spin 1/2), 1.26 eV for the Os vacancy (2−), 3.71 eV for interstitial Os (4−), 3.93 eV for Os on Ga (4−, spin 1/2), 2.11 eV for the Ga vacancy (2−, spin 1/2), 3.55 eV for Os on Ga (3−), 2.67 eV for interstitial Os (2−), 1.64 eV for interstitial Ga (−), 3.58 eV for Os on Ga (2−, spin 1/2), 1.90 eV for the Os vacancy (−, spin 1/2), 2.73 eV for the Ga vacancy (−), 2.96 eV for interstitial Os (−, spin 1/2), 3.13 eV for Ga on Os (−) and 3.76 eV for Os on Ga (−). Where a defect costs more at a greater charge, by these energies it never takes that charge with the Fermi level in the gap. Around the Os vacancy (4−), its 8 nearest Ga (at first 2.43 to 2.59 Å away) move about 0.2 Å inwards, and its nearest Os (at first 2.95 Å away) moves about 0.05 Å inwards.", "The Os vacancy (4+), the Os vacancy (3+), interstitial Os (4+) and interstitial Os (3+) are left out, since each doesn't hold that charge here, and takes electrons from the valence band or from distant atoms. Interstitial Os (3−), interstitial Ga (3−), interstitial Ga (2−), Ga on Os (3−) and Ga on Os (2−) are left out, since each doesn't hold that charge here, and gives electrons to the conduction band or to distant atoms. Whether a defect holds a charge was tested only in PBEsol or r²SCAN, so a state that is left out might be held with the Fermi level between r²SCAN's band edge and HSE06's. Both limits lie beyond r²SCAN's own band edges, so such a state could pin the Fermi level sooner. A hole or an electron in a wide orbital that is made of a band's own states is taken to move with that band's edge from r²SCAN to HSE06. The formation energies above include that change, which is 0.31 eV for the Os vacancy (2+), 0.15 eV for the Os vacancy (+, spin 1/2), 0.31 eV for the Ga vacancy (+), 0.31 eV for the Ga vacancy (3+), 0.31 eV for the Ga vacancy (2+, spin 1/2), 0.31 eV for interstitial Ga (3+), 0.15 eV for interstitial Ga (2+, spin 1/2), 0.61 eV for Os on Ga (3+), 0.46 eV for Os on Ga (2+, spin 1/2), 0.31 eV for Ga on Os (4+, spin 1/2), 0.20 eV for the Os vacancy (4−), 0.15 eV for the Os vacancy (−, spin 1/2), 0.10 eV for the Os vacancy (3−, spin 1/2), 0.31 eV for the Ga vacancy (−), 0.15 eV for the Ga vacancy (2−, spin 1/2), 0.20 eV for interstitial Os (4−), 0.20 eV for interstitial Ga (−) and 0.20 eV for Ga on Os (−)."]}, "run_times": {"this_property": ["Our DFT code, r²SCAN single point (16 atoms, 36 k-points): 8 s on 4 vCPUs (AMD EPYC).", "Our DFT code, HSE06 single point with band energies (16 atoms, 54 k-points, bands at 4 k-points): 3.7 min on 16 vCPUs (Intel Xeon).", "Our DFT code, r²SCAN single point with band energies (16 atoms, 5×5×5 k-mesh, bands at 4 k-points): 21 s on 4 vCPUs (Intel Xeon).", "Our DFT code, r²SCAN DFPT Γ-point phonons, permittivity and Born charges with their ground state (16 atoms, 5×5×5 k-mesh, further k-points of its own for the field's response): 2.9 min on 16 vCPUs (Intel Xeon).", "pydefect, finite-size charge corrections, 121 runs: 1 to 3 s each on 4 vCPUs, summing to 3.9 min.", "Its runs, timed or not, include those on the perfect crystal, and any on an element, but not those behind its hull of competing phases."]}}